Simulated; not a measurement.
{"formula": "Y8C3OS4", "space_group": "R-3m", "property": "Bader charges", "method": {"name": "r²SCAN, with Bader's analysis of the density", "program": "our DFT code", "known_error": "In our tests on over 100 crystals, our DFT code's and VASP's mean charges of an element differed by 0.01 e in the median, and by about 0.3 e at most, in perchlorates, where our DFT code's match a calculation with all the electrons."}, "notes": ["A Bader charge is not an oxidation state: in a salt it's usually smaller, and in an alloy it also counts how the atoms share the space.", "Our own script averages the atoms' charges, and gives any maximum of the density on a bond between two like atoms of a non-metal or metalloid to those atoms.", "Electrons between the atoms, as in an electride, count as an atom's unless the density has a maximum there."], "structure": {"cell": {"a": 7.378, "c": 18.87}, "sites": [["Y", "6c", 0, 0, 0.2383], ["Y", "18h", 0.1635, 0.8365, 0.0956], ["C", "9d", 0.5, 0, 0.5], ["O", "3b", 0, 0, 0.5], ["S", "3a", 0, 0, 0], ["S", "9e", 0.5, 0, 0]], "relaxed_in": "r²SCAN", "starting_structure": "a calculated one from the Alexandria database"}, "values": {"mean_charges_e": {"Y": 1.83, "C": -2.33, "O": -1.55, "S": -1.53}, "mean_basin_volumes_Å3": {"Y": 14.4, "C": 20.5, "O": 16.0, "S": 26.0}}, "ground_state": {"method": "r²SCAN", "program": "our DFT code", "energy_above_hull_meV_per_atom": 11, "magnetic_order": "none"}, "run_times": {"this_property": ["Our DFT code, r²SCAN single point with Bader charges (16 atoms, 9×9×9 k-mesh): 16 s on 16 vCPUs (AMD EPYC)."]}}